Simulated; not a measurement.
{"formula": "CoO", "space_group": "Fm-3m", "property": "a calculation that gave no result", "of": "the optical frequencies, with the atoms that move in each", "method": {"name": "lattice dynamics at Γ, starting from the crystal as relaxed in revTPSS", "program": "VASP 6.6.1", "in_general": "The harmonic frequencies at the zone centre of the primitive cell are calculated in the ground state's own method and magnetic order, for a metal or an insulator. They leave out the longitudinal shift, anharmonicity and the rest of the zone, so they can't show that a crystal is stable. Against 15 or more crystals' measurements, r²SCAN's and HSE06's highest frequency was typically 2 or 3% off, more if soft. Our DFT code gives the force constants, or VASP the forces on displaced atoms, from which our own scripts take them. The scripts impose the crystal's symmetry and the acoustic sum rule, and find the modes."}, "notes": ["Its times may leave out other runs that it had begun."], "structure": {"cell": {"a": 4.226}, "sites": [["Co", "4a", 0, 0, 0], ["O", "4b", 0.5, 0.5, 0.5]], "relaxed_in": "revTPSS", "starting_structure": "a measured one from the Crystallography Open Database"}, "notes_on_the_results": {"notes": ["The electrons settled in another state."]}, "run_times": {"this_calculation": ["VASP, revTPSS forces in one displaced cell for Γ phonons, 2 runs (4 atoms, 784 k-points, spin-polarised): 5.0 to 32 min each on 16 vCPUs (AMD EPYC)."]}}